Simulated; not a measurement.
{"formula": "Na2MnBr2Cl2", "space_group": "Cmmm", "property": "refractive index and optical absorption", "method": {"name": "r²SCAN+U+rVV10 by independent particles, moved to HSE06's gap, without excitons, local fields, phonons or spin–orbit coupling", "program": "dft", "known_error": "We have no test on magnets, and in our tests on 54 other crystals with direct gaps over 1.2 eV, it missed the refractive index measured below the gap by 3% on average."}, "notes": ["In a magnet one shift for all transitions is crude, and those within an ion's own shell, which colour many such crystals, are missing.", "The onsets share the error of HSE06's gap. We have no test on such salts of divalent manganese, and in our tests on ten ionic halides without moments, to which it gave 4 to 6 eV, HSE06 was 1.1 to 2.6 eV narrower than the measured band gap.", "The remaining notes are on the crystal's structure and ground state.", "In our tests on five chlorides and bromides, the gap in r²SCAN with a U was up to 1.5 eV too narrow.", "r²SCAN+U+rVV10 can choose the wrong magnetic order, or give one to a crystal that really has none."], "structure": {"cell": {"a": 7.773, "b": 11.631, "c": 3.884}, "sites": [["Na", "4e", 0.25, 0.25, 0], ["Mn", "2c", 0.5, 0, 0.5], ["Br", "4g", 0.2567, 0, 0], ["Cl", "4j", 0, 0.2797, 0.5]], "relaxed_in": "r²SCAN+U+rVV10 (U = 1.7 eV on Mn)", "starting_structure": "a calculated one, made by putting other elements into a structure from the Materials Project or the Crystallography Open Database and relaxing it with the learned potential PET-OMat"}, "values": {"refractive_index_at_long_wavelengths": 1.73, "electronic_permittivity": 2.99, "refractive_index_at_589_nm": 1.76, "refractive_index_at_589_nm_by_polarisation": {"along a": 1.76, "along b": 1.74, "along c": 1.77}, "birefringence_at_long_wavelengths": 0.028, "birefringence_at_589_nm": 0.033, "abbe_number": 37, "onset_of_direct_absorption_at_1_per_μm_eV": 5.49, "onset_above_band_gap_eV": 0.91, "onset_of_direct_absorption_at_10_per_μm_eV": 6.24, "direct_absorption_at_589_nm_per_μm": 0, "efficiency_of_an_ideal_solar_cell_0.5_μm_thick_by_direct_absorption_percent": 0.0}, "ground_state": {"method": "r²SCAN+U+rVV10", "program": "dft", "energy_above_hull_meV_per_atom": 1, "magnetic_order": "antiferromagnetic"}, "notes_on_the_results": {"notes": ["Every transition is moved up by 0.67 eV, which makes the least direct gap 4.58 eV, as in HSE06. That is also its band gap.", "The transition across r²SCAN+U+rVV10's least direct gap is forbidden or nearly so: its Kane energy 2|p|²/m is under 0.01 eV. The first transition at that point whose mean Kane energy is 1 eV or more lies 1.05 eV higher.", "Direct absorption that is under 1 per μm, but can still matter in a thick piece, begins at the least direct gap of 4.58 eV.", "Some polarisation reaches 1 per μm at 5.40 eV, and at 5.78 eV all of them do, a spread of 0.39 eV. By axis, it is first reached at 5.40 eV along a, 5.78 eV along b and 5.49 eV along c.", "Up to 12 eV, the mean ε₂, smoothed by 0.1 eV, has peaks of 2.7 at 6.6 eV, 4.4 at 9.9 eV and 4.2 at 11.1 eV."]}, "run_times": {"this_property": ["HSE06 single point with band energies (14 atoms, 18 k-points, bands at 8 k-points, spin-polarised): 52 s on 16 vCPUs (Intel Xeon).", "r²SCAN+U+rVV10 single point with independent-particle optics (14 atoms, 160 k-points, 80-point k-mesh for the optics, 136 bands, k·p interpolation between the k-points, spin-polarised): 2.6 min on 16 vCPUs (Intel Xeon).", "r²SCAN+U+rVV10 single point with independent-particle optics (14 atoms, 160 k-points, 1 k-point for the optics, 43 empty bands, spin-polarised): 21 s on 16 vCPUs (AMD EPYC).", "Together these used 62 vCPU-minutes."]}}